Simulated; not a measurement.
{"formula": "LiLaSn2", "space_group": "Cmcm", "property": "plasma frequency and Fermi velocity", "method": {"name": "r²SCAN", "program": "The DFT code and BoltzTraP2 26.3.1", "known_error": "In our tests on 28 metals, its plasma frequencies missed the measured ones by 13% in the median and were mostly too high, most of all in the magnets Fe and FeSn, at 1.7 and 2.6 times the measured."}, "notes": ["BoltzTraP2 interpolated the bands from 8700 irreducible k-points. The sums over the Fermi surface are at 300 K, without spin–orbit coupling. The plasma frequency is Drude's, unscreened. All electrons are taken to have one mean free path λ, which isn't calculated. Correlations that make electrons heavier are left out."], "structure": {"cell": {"a": 4.615, "b": 19.304, "c": 4.542}, "sites": [["Li", "4c", 0, 0.1758, 0.25], ["La", "4c", 0, 0.3935, 0.25], ["Sn", "4c", 0, 0.0435, 0.25], ["Sn", "4c", 0, 0.7495, 0.25]], "relaxed_in": "r²SCAN", "starting_structure": "a calculated one from the Materials Project"}, "values": {"plasma_frequency_eV": 3.2, "rms_fermi_velocity_1e5_m_per_s": 6.32, "resistivity_times_mean_free_path_1e-16_ohm_m2": 32.8, "lowest_plasma_frequency_eV": 1.72, "highest_plasma_frequency_eV": 3.79, "resistivity_times_mean_free_path_along_best_axis_1e-16_ohm_m2": 25.1, "resistivity_times_mean_free_path_along_worst_axis_1e-16_ohm_m2": 75.8}, "ground_state": {"method": "r²SCAN", "program": "dft", "energy_above_hull_meV_per_atom": 0, "magnetic_order": "none"}, "notes_on_the_results": {"notes": ["The plasma frequency is 3.79 eV along a, 3.67 along c and 1.72 along b, with a root mean square of 3.20. On their own k-mesh, these sums have 0.25 states per eV and atom at the Fermi level.", "The resistivity times λ is 25.1 × 10⁻¹⁶ Ω m² along a, 25.9 along c and 75.8 along b, with a harmonic mean of 32.8."]}, "run_times": {"this_property": ["r²SCAN single point with band energies (8 atoms, 280 k-points, bands at 79 k-points): 16 s on 4 vCPUs (AMD EPYC).", "r²SCAN single point with band energies, 13 runs (8 atoms, 280 k-points): from 9 s (bands at 320 k-points) to 55 s (bands at 2,900 k-points) on 16 vCPUs (AMD EPYC), summing to 5.2 min.", "BoltzTraP2, band interpolation and Boltzmann transport, 4 runs (8 atoms): from 3 s (4 bands, 79 irreducible k-points) to 9 s (5 bands, 1,193 irreducible k-points) on 4 vCPUs (AMD EPYC), summing to 21 s.", "BoltzTraP2, band interpolation and Boltzmann transport, 2 runs (8 atoms, 5 bands): 38 s (3,210 irreducible k-points) and 4.2 min (8,700 irreducible k-points) on 32 vCPUs (AMD EPYC).", "Together these used 4.0 vCPU-hours."]}}